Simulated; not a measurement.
{"formula": "SrGa3Al9O19", "space_group": "P6_3/mmc", "property": "band gap under pressure", "method": {"name": "r²SCAN, from cells of slightly less and more volume with the shape and atoms relaxed, at 0 K", "program": "dft", "known_error": "In our tests of r²SCAN on nine mostly stiff crystals without moments, the gap's dE/d ln V was on average 1.0 eV from the measured one and its dE/dP 7 meV per GPa, though a soft crystal's error per GPa can be many times that."}, "notes": ["The remaining notes are on the crystal's structure and ground state.", "The gap in r²SCAN is typically 20 to 30% too narrow, by our tests."], "caution": "Some of these results are doubtful; see the notes after them.", "values": {"gap_slope_with_pressure_meV_per_GPa": null, "gap_slope_with_log_volume_eV": null, "least_direct_gap_slope_with_log_volume_eV": null, "hydrostatic_bulk_modulus_GPa": null}, "structure": {"cell": {"a": 5.617, "c": 22.149}, "sites": [["Sr", "2c", "1/3", "2/3", 0.25], ["Ga", "2b", 0, 0, 0.25], ["Ga", "4f", "1/3", "2/3", 0.528], ["Al", "2a", 0, 0, 0], ["Al", "4f", "1/3", "2/3", 0.6901], ["Al", "12k", 0.1682, 0.3364, 0.1093], ["O", "4e", 0, 0, 0.1485], ["O", "4f", "1/3", "2/3", 0.0571], ["O", "6h", 0.8137, 0.6274, 0.25], ["O", "12k", 0.1509, 0.3018, 0.5527], ["O", "12k", 0.4978, 0.9956, 0.1483]], "relaxed_in": "r²SCAN", "starting_structure": "a guess, made by putting other elements into another crystal's structure, and relaxing or resizing it with learned potentials"}, "ground_state": {"method": "r²SCAN", "program": "dft", "energy_above_hull_meV_per_atom": 0, "band_gap_eV": 4.17, "magnetic_order": "none"}, "notes_on_the_results": {"notes": ["Under pressure the structure rearranges, with atoms moving by up to 0.14 Å, so the numbers that follow may be far off, and don't count as results. With 2% less and more volume (steps of 0.02 in ln V), and the shape and atoms relaxed, the pressure changes by +4.42 and −3.82 GPa, which is a bulk modulus of 206 GPa. Each 1% of volume changes a by 0.27% and c by 0.45%. The r²SCAN gap changes by +98 meV when squeezed and by −109 meV when stretched. Those make no single slope. The squeezed side alone gives a dE/d ln V of −4.89 eV and the stretched side −5.47, and neither counts as a result. The least direct gap changes by +98 meV when squeezed and by −109 meV when stretched. Those make no single slope. The squeezed side alone gives a dE/d ln V of −4.89 eV and the stretched side −5.47, and neither counts as a result.", "Its elastic constants didn't settle whether the structure is mechanically stable, and these results are for it with its symmetry kept.", "The remaining notes are on the crystal's structure and ground state.", "The crystal's relaxation began in space group P6_3mc with 64 atoms in the primitive cell, and ended within 0.03 Å of the higher symmetry of space group P6_3/mmc."]}, "run_times": {"this_property": ["r²SCAN relaxation in a fixed cell, 7 runs (64 atoms, 98 k-points): from 47 s (1 step) to 3.4 min (8 steps) on 16 vCPUs, summing to 10 min.", "r²SCAN single point with band energies, 3 runs (64 atoms): from 20 s (16 k-points, bands at 20 k-points) to 25 s (32 k-points, bands at 18 k-points) on 16 vCPUs, summing to 65 s.", "Together these used 3.0 vCPU-hours."]}}